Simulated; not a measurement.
{"material": "amorphous Sb₃₅Te₆₅", "family": "selector and phase-change alloys", "design": {"base": "Te", "second": "Sb", "second_percent": 35, "third": null, "third_percent": 0, "fourth": null, "fourth_percent": 0}, "nominal_atomic_percent": {"Sb": 35.0, "Te": 65.0}, "method": "One cell of this glass, which learned potentials quenched from the melt and DFT then relaxed. One cell's values scatter about the glass's. The melts were cooled under a load, which was chosen to bring six trial glasses near their measured densities. So fast a quench leaves more disorder than a real glass has, and the composition may really crystallise or unmix. VASP then calculated the cells in r²SCAN+rVV10 at one k-point, without spin. A cell counts as relaxed if no force is over 0.15 eV/Å. A learned potential proposes how the ions follow a strain or a field, and directions in which it slides are pinned. That can leave one cell's modulus a fifth too high. The moduli are Voigt's averages, an upper bound. Neighbours are counted within 0.4 Å of the sum of their covalent radii but not across four-membered rings, and their means are over the atoms. The mean bond length averages each kind of bond's median. The formation energy is from the elements' crystals and molecules, whose runs had their own cutoff and k-meshes, with no correction. The electrons' responses are plain r²SCAN's. The spectrum is of independent electrons on a finer mesh, with the empty bands raised by HSE06's shift. Tauc's line is fitted where α is 100,000 to 400,000 per cm. The index is at 1550 nm, from that spectrum alone. The index leaves out the defects' absorption, below the Tauc gap or under 0.25 eV in r²SCAN. A nearly gapless cell's index can be a fifth from the others'.", "check_against_measurements": {"summary": "Against measurements on chalcogenide films and glasses, this method's mean error, and its root-mean-square error in a change, were: density 3% low and 4% (32 cases, and 1 with no value); Young's modulus 14% low and 20% (32 cases); index 7% high and 11% (18 cases); dielectric constant κ 4% high and 24% (8 cases, and 2 with no value); Tauc gap 22% low and 29% (27 cases). Over amorphous materials of all sorts, they were 1% high and 2% for 50 bond lengths, and 1% high and 13% for 53 coordination numbers. Between like materials the Tauc gap did no better than predicting no change. There were too few cases to judge dielectric constant κ. No formation energy or thermal conductivity was compared.", "properties": {"density": {"bar": "met", "least_change_taken_as_resolved": "10%"}, "Young's modulus": {"bar": "missed, with an error in a change of 20%, against a bar of 13% and 44% for predicting no change", "least_change_taken_as_resolved": "22%"}, "refractive index": {"bar": "missed, with an error in a change of 11%, against a bar of 3.5% and 22% for predicting no change", "least_change_taken_as_resolved": "13%"}, "mean bond length": {"bar": "missed, with an error in a change of 2.7% among films, against a bar of 2% and 22% for predicting no change", "least_change_taken_as_resolved": "4%"}, "mean coordination number": {"bar": "missed, with an error in a change of 13% (15% among films), against a bar of 10% and 69% for predicting no change", "least_change_taken_as_resolved": "17%"}}, "failed": {"Tauc gap, between like materials": "an error in a change of 29%, against a bar of 9% and 24% for predicting no change"}}, "atoms_in_the_cell": {"Sb": 34, "Te": 64}, "density_g_per_cm3": 5.909, "youngs_modulus_gpa": 20.051, "mean_coordination": 2.612, "mean_bond_length_angstrom": 2.905, "formation_energy_ev_per_atom": 0.027, "refractive_index": 5.131, "tauc_gap_ev": 0.561, "bulk_modulus_gpa": 17.881, "shear_modulus_gpa": 7.635, "hse06_gap_between_levels_at_gamma_ev": 0.289, "failures": ["It gave no response to a field. Its gap in r²SCAN is under 0.25 eV, which is too narrow for a finite field."], "structure_from_the_learned_potential": {"cubic_cell_side_angstrom": 14.909, "positions_angstrom": {"Sb": [[11.149, 9.586, 6.84], [6.283, 5.987, 14.37], [4.3, 2.668, 4.835], [1.6, 3.605, 9.775], [12.393, 14.338, 9.115], [9.151, 7.804, 2.69], [2.763, 11.559, 13.531], [14.851, 9.445, 0.496], [2.825, 7.755, 8.189], [0.546, 1.136, 13.042], [8.117, 11.922, 8.902], [4.55, 14.87, 8.628], [3.422, 12.948, 5.094], [6.823, 10.156, 0.043], [12.674, 3.524, 9.631], [9.313, 12.197, 0.926], [7.688, 4.743, 2.755], [14.778, 5.188, 2.949], [5.127, 9.259, 11.452], [1.577, 11.6, 9.156], [12.982, 12.967, 13.018], [12.279, 12.33, 1.283], [5.667, 5.312, 9.799], [14.443, 7.051, 12.249], [11.269, 9.853, 10.94], [11.632, 6.444, 6.77], [11.748, 12.026, 4.113], [2.834, 10.527, 1.999], [6.451, 13.741, 12.504], [5.676, 2.698, 11.92], [1.072, 0.434, 2.444], [11.576, 0.701, 4.863], [13.131, 2.993, 5.816], [7.511, 1.208, 0.784]], "Te": [[5.638, 11.225, 7.68], [8.312, 4.222, 9.301], [11.22, 1.37, 10.836], [10.853, 4.471, 0.518], [9.068, 10.505, 3.392], [6.18, 14.005, 6.386], [12.544, 8.033, 1.344], [1.774, 8.442, 3.578], [8.883, 7.264, 5.949], [8.962, 14.579, 13.752], [3.006, 5.803, 11.278], [7.617, 4.69, 5.707], [12.095, 5.207, 4.098], [6.931, 1.62, 5.127], [7.615, 10.691, 12.256], [3.86, 0.1, 3.146], [4.88, 0.807, 13.916], [14.539, 5.896, 7.94], [9.9, 12.368, 6.73], [2.814, 1.412, 11.089], [14.204, 10.13, 12.686], [5.696, 9.115, 5.094], [14.658, 13.858, 10.922], [4.872, 12.64, 0.187], [1.919, 9.02, 10.57], [6.938, 6.961, 11.77], [1.379, 5.765, 5.793], [4.855, 5.446, 5.814], [10.695, 12.726, 11.117], [0.899, 13.516, 14.553], [12.311, 0.909, 13.711], [5.382, 11.118, 3.182], [9.702, 2.545, 2.279], [10.718, 3.579, 7.265], [1.625, 2.497, 0.552], [12.754, 0.162, 1.594], [1.049, 12.082, 3.54], [11.719, 6.87, 9.964], [0.947, 2.792, 4.231], [13.583, 3.646, 0.779], [11.967, 7.025, 13.673], [7.907, 3.557, 13.561], [7.126, 0.594, 10.295], [4.263, 2.683, 7.876], [3.115, 6.226, 2.62], [13.1, 9.656, 4.656], [6.238, 7.488, 2.811], [3.782, 4.497, 13.582], [10.031, 0.537, 7.287], [5.282, 3.52, 2.015], [5.689, 8.056, 8.544], [1.187, 7.062, 14.541], [10.06, 5.028, 11.317], [2.205, 10.126, 6.803], [14.368, 1.645, 8.281], [13.156, 9.988, 8.824], [3.82, 12.392, 10.98], [14.564, 3.961, 11.953], [9.049, 9.267, 9.197], [8.182, 13.958, 2.767], [8.748, 7.925, 14.731], [1.945, 14.163, 7.245], [4.476, 8.621, 14.316], [13.64, 13.821, 5.482]]}}, "structure_relaxed_by_dft": {"cubic_cell_side_angstrom": 15.122, "positions_angstrom": {"Sb": [[11.614, 9.556, 6.862], [6.364, 6.15, 14.386], [4.476, 2.783, 4.905], [1.569, 3.496, 9.77], [12.532, 14.41, 9.592], [9.398, 7.967, 2.499], [2.755, 11.715, 13.894], [15.075, 9.363, 0.435], [2.912, 7.953, 8.269], [0.508, 1.011, 13.482], [8.454, 12.176, 9.083], [4.317, 0.031, 8.873], [3.511, 13.203, 5.179], [6.82, 10.387, 15.122], [12.67, 3.402, 9.747], [9.36, 12.456, 0.91], [7.919, 4.876, 2.658], [15.032, 5.095, 3.1], [5.25, 9.638, 11.479], [1.704, 11.761, 9.416], [13.413, 12.926, 13.402], [12.298, 12.446, 1.26], [5.667, 5.502, 9.805], [14.737, 6.7, 12.356], [11.626, 9.989, 10.962], [11.751, 6.577, 7.003], [11.937, 12.163, 4.144], [2.787, 10.586, 2.105], [6.565, 14.069, 12.777], [5.577, 2.766, 12.068], [1.174, 0.526, 2.593], [11.671, 0.851, 4.907], [13.245, 3.07, 6.014], [7.682, 1.277, 0.837]], "Te": [[5.892, 11.534, 8.09], [8.196, 4.13, 9.472], [11.221, 1.353, 11.033], [11.044, 4.548, 0.511], [9.283, 10.64, 3.322], [6.154, 14.189, 6.734], [12.66, 8.019, 1.131], [2.159, 8.469, 3.915], [9.067, 7.342, 5.906], [9.168, 14.888, 14.007], [2.783, 5.814, 11.268], [7.836, 4.708, 5.668], [12.378, 5.303, 4.258], [7.015, 1.627, 5.277], [7.688, 10.983, 12.456], [3.974, 0.185, 3.241], [4.995, 0.945, 14.185], [14.549, 5.916, 8.051], [9.649, 12.696, 6.505], [2.831, 1.468, 11.288], [14.665, 10.268, 12.909], [5.946, 9.416, 5.004], [14.897, 13.997, 11.171], [4.897, 12.891, 0.217], [2.064, 9.126, 10.721], [6.924, 7.166, 11.768], [1.195, 5.892, 5.913], [5.202, 5.535, 5.816], [10.936, 12.733, 11.595], [0.914, 13.687, 15.002], [12.673, 0.802, 14.154], [5.39, 11.413, 3.151], [9.876, 2.683, 2.298], [10.778, 3.509, 7.409], [1.605, 2.544, 0.58], [12.956, 0.055, 1.703], [1.157, 12.32, 3.58], [11.689, 6.832, 10.005], [0.913, 2.783, 4.479], [13.746, 3.697, 0.838], [12.159, 7.012, 13.692], [7.962, 3.761, 13.704], [7.008, 0.594, 10.465], [4.136, 2.71, 7.951], [3.199, 6.292, 2.608], [13.458, 9.886, 4.684], [6.476, 7.683, 2.891], [3.726, 4.658, 13.608], [10.219, 0.237, 7.298], [5.53, 3.631, 2.05], [5.788, 8.069, 8.416], [1.187, 6.951, 14.729], [9.864, 5.029, 11.48], [2.444, 10.447, 7.007], [14.396, 1.519, 8.454], [13.434, 10.478, 8.821], [3.884, 12.622, 11.335], [14.687, 3.792, 12.047], [9.352, 9.487, 9.317], [8.293, 14.261, 2.795], [8.783, 8.068, 14.787], [1.856, 14.263, 7.346], [4.486, 8.92, 14.221], [13.768, 14.167, 5.216]]}}, "run_times": ["melt and quench on a learned NEP in LAMMPS, and an anneal on PET-MAD-S 1.6, 6 runs (97 to 102 atoms): 1,149 to 1,342 s each on 4 vCPUs (AMD EPYC).", "r²SCAN+rVV10 relaxation in VASP, 6 runs (97 to 102 atoms): 939 to 1,903 s each on 16 vCPUs (AMD EPYC, Intel Xeon).", "a step, with no result, 4 runs: 70 to 132 s each on 16 vCPUs (AMD EPYC, Intel Xeon).", "r²SCAN+rVV10 elastic constants in VASP, 6 runs (97 to 102 atoms): 993 to 1,885 s each on 16 vCPUs (AMD EPYC, Intel Xeon).", "HSE06 levels in VASP, 4 runs (97 to 102 atoms): 180 to 249 s each on 16 vCPUs (AMD EPYC, Intel Xeon).", "r²SCAN optical spectrum in VASP, 4 runs (97 to 102 atoms): 774 to 1,407 s each on 16 vCPUs (AMD EPYC)."]}